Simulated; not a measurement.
{"subject": "Diffusion of one Pd adatom at a B step (with a triangular microfacet) of Pt(111)", "series": ["Adatoms at a B step (with a triangular microfacet) of Pt(111), in which the adatom changes", "Pd adatoms at a B step (with a triangular microfacet) of metals' close-packed faces, in which the substrate's metal changes"], "substrate": "The cell has Pt₉₆ and one adatom, in 11.08 × 13.00 Å at 90°, and is 25.1 Å high. It was cut from the fcc crystal (a = 3.918 Å in PBEsol), with close-packed rows along x, and its lowest 48 atoms are held. The slab is the vicinal (3 3 2) face, whose straight steps have no kinks and lie only five or six rows apart. The clean slab was relaxed in each semilocal method, also from one random shake, which found nothing lower by over 0.02 eV. No other reconstruction was tried, whatever the real face does.", "method": {"PBEsol": "Plane-wave PAW in the DFT code, with a cutoff of 420 eV (the middle of a smooth one), 3 × 3 k-points centred on Γ, Gaussian smearing of 0.15 eV extrapolated to zero, and a dipole correction. Sites and saddles were run without spin, unless a test of each found a lower magnetic state. Each site and saddle is converged to 0.03 eV/Å on DFT's own forces, and each saddle's DFT curvature along its path is negative or nearly zero, unless a doubt says otherwise. Forces had an SCF tolerance of 1e-6 eV an atom, which is looser than the default. Each energy had the default, and the program's search for lower electronic states. In a magnetic slab that search keeps the order of the slab's moments.", "r²SCAN+rVV10": "Converged in the same way at its own lattice constant (+0.2%), with a cutoff of 570 eV. Its points began at PBEsol's, and it had no search of its own for other sites or paths.", "RPBE": "Converged in the same way at its own lattice constant (+1.9%), with a cutoff of 420 eV. Its points began at PBEsol's, and it had no search of its own for other sites or paths.", "search": "The learned potential PET-MAD-S v1.6.0, corrected to this case's 27 PBEsol points, proposed the structures. From 18 unlike places it found 8 sites and traced 10 paths between sites, and 3 exchanges with one surface atom, of which DFT followed the lowest if it came within about 0.6 eV of the hops. Every energy here is DFT's, but which sites a saddle joins, and the stability of each point in other directions, rest on that corrected potential.", "left_out": "The energies have no zero-point or thermal part, and no spin–orbit coupling. The cell is neutral, and the surface has no defects but those named."}, "known_errors": ["Against 5 measured barriers along steps, r²SCAN+rVV10's median error is 35% (0.27 eV), and against 10 measured Ehrlich–Schwoebel barriers it is 0.15 eV (120% of their mean size), with 0.68 eV the worst. PBEsol's are 39% and 136%, and RPBE's 30% and 98%. Always guessing the median measured value would err by 18% and 0.05 eV (44%), so both miss our marks. It was noticed afterwards that one measured descent probably counts from a trap at the step's brink. Counted so, r²SCAN+rVV10's median error falls to 0.10 eV (85%), which still misses. Real steps have kinks, at which descent can be easier. On flat faces, mostly of metals, r²SCAN+rVV10's barriers have a median error of 26% against 87 measurements, which misses our mark of 20%.", "Against 26 measured adsorption energies of metal atoms, nearly all on metals, r²SCAN+rVV10's median error is 26% (0.53 eV; always guessing the measured median gives 15%), and it binds too strongly in 21. That misses our mark of 10%.", "A harder search from other starts, begun on another potential, was made for 7 random cases of this sort (1 slower one had not ended, and may do worse). It changed none of 27 barriers by over 0.03 eV, and 1 more had a value in only one of the searches. Rearranged structures are only met by chance, and it met one over 0.1 eV below the usual search's lowest in none of those cases.", "In 4 random cases at steps, one more layer with a finer k-mesh and more vacuum changed barriers by a mean of 0.02 eV (4% of their mean size) and at most 0.05 eV, and adsorption energies by a mean of 0.01 eV (1% or less of their mean size) and at most 0.01 eV. It changed one case's Ehrlich–Schwoebel barriers by more, from +0.09 to -0.06 eV by a hop, and from -0.07 to -0.16 by exchange. Wider terraces weren't tried. "], "meanings": "An adsorption energy is from the clean slab and the free atom, and is negative where the atom binds. The terrace's hop runs along the step, between the first and second rows behind the edge's own. A barrier for descending counts from the lowest site at the brink, or from the terrace's if the brink has none. An Ehrlich–Schwoebel barrier is the descent's saddle less that of the terrace's hop. In an exchange the adatom takes the place of an atom of the edge, and pushes it out to the step's foot. Exchange on the terrace and along the foot isn't covered, though on some (100) faces it is the terrace's easier move.", "doubts": ["Some of these results are doubtful; see the notes after them."], "energies_eV": {"barrier for hopping on the terrace": {"PBEsol": 0.205, "r²SCAN+rVV10": 0.213, "RPBE": 0.177}, "barrier for hopping along the step's foot": {"PBEsol": 0.515, "r²SCAN+rVV10": 0.486, "RPBE": 0.377}, "barrier for descending by a hop": {"PBEsol": 0.637, "r²SCAN+rVV10": 0.657, "RPBE": 0.502}, "Ehrlich–Schwoebel barrier, by a hop": {"PBEsol": 0.309, "r²SCAN+rVV10": 0.367, "RPBE": 0.211}, "barrier for descending by exchange": {"PBEsol": 0.882, "r²SCAN+rVV10": 0.822, "RPBE": 0.851}, "Ehrlich–Schwoebel barrier, by exchange": {"PBEsol": 0.554, "r²SCAN+rVV10": 0.531, "RPBE": 0.56}, "energy at the step's foot, from the terrace": {"PBEsol": -0.716, "RPBE": -0.452}, "adsorption energy at the step's foot": {"PBEsol": -4.272, "r²SCAN+rVV10": -4.316, "RPBE": -2.995}}, "agreement_between_methods": ["The barrier for hopping along the step's foot spans 0.138 eV among these 3 methods, or 30% of their mean size.", "The adsorption energy at the step's foot spans 1.321 eV among these 3 methods, or 34% of their mean size.", "Of descent by a hop and descent by exchange, descent by a hop is lower in PBEsol, r²SCAN+rVV10 and RPBE.", "They agree on the sign of each energy that more than one of them gives."], "rates_per_second": {"about": "At 25, 100, 250 and 400 °C, for crossing one copy of that saddle from the site that its barrier counts from, by transition-state theory with no tunnelling or recrossing. Every method takes PBEsol's prefactors, which treat the adatom alone, on a held slab, as a quantum harmonic oscillator. The prefactors haven't been checked against measurements, and an error of 0.1 eV in a barrier changes a rate 49-fold at 25 °C and 5.6-fold at 400 °C.", "hopping on the terrace": {"prefactor": "2.1e12, 2.1e12, 2.1e12, 2.1e12 (from vibrations of 2.5, 2.7 and 5.3 THz at the site, and 3.3 and 5.3 THz across the saddle)", "PBEsol": "7.1e8, 3.5e9, 2.2e10, 6.1e10", "r²SCAN+rVV10": "5.2e8, 2.8e9, 1.8e10, 5.3e10", "RPBE": "2.1e9, 8.5e9, 4.1e10, 9.8e10", "fastest_over_slowest": "4.1, 3.1, 2.2, 1.9"}, "hopping along the step's foot": {"prefactor": "1.9e12, 1.9e12, 1.9e12, 1.9e12 (from vibrations of 2.2, 3.5 and 4.7 THz at the site, and 4.3 and 4.5 THz across the saddle)", "PBEsol": "3.7e3, 2.1e5, 2.1e7, 2.6e8", "r²SCAN+rVV10": "1.2e4, 5.2e5, 3.9e7, 4.3e8", "RPBE": "8.0e5, 1.5e7, 4.4e8, 2.8e9", "fastest_over_slowest": "2.2e2, 73, 21, 11"}, "descending by a hop": {"prefactor": "2.3e12, 2.3e12, 2.3e12, 2.3e12 (from vibrations of 2.6, 2.8 and 5.4 THz at the site, and 3.4 and 5.0 THz across the saddle)", "PBEsol": "3.9e1, 5.7e3, 1.7e6, 3.9e7", "r²SCAN+rVV10": "1.8e1, 3.1e3, 1.1e6, 2.8e7", "RPBE": "7.5e3, 3.8e5, 3.3e7, 4.0e8", "fastest_over_slowest": "4.2e2, 1.2e2, 31, 14"}, "descending by exchange": {"prefactor": "2.1e12, 2.1e12, 2.1e12, 2.1e12 (assumed to be that for hopping on the terrace, so these rates may be tenfold off or more)", "PBEsol": "2.6e-3, 2.5e0, 6.6e3, 5.2e5", "r²SCAN+rVV10": "2.7e-2, 1.6e1, 2.5e4, 1.5e6", "RPBE": "8.6e-3, 6.7e0, 1.3e4, 8.8e5", "fastest_over_slowest": "10, 6.5, 3.8, 2.8"}}, "sites_and_saddles_in_PBEsol": {"terrace site": {"nearest_neighbours_A": "2 Pt at 2.57, 1 Pt at 2.59", "distance_beyond_the_edge's_row_A": -2.95, "height_over_the_edge's_row_A": 2.11, "most_displaced_atom_of_the_slab": "Pt, by 0.09 Å", "adatom's_Bader_charge_e": 0.14, "adatom's_Hirshfeld_moment_muB": 0.0, "change_in_the_work_function_eV": -0.4, "atoms_around_the_adatom_A": "Pd 0.00 0.00 0.00; Pt -1.46 1.03 -1.85; Pt 1.46 1.03 -1.85; Pt 0.00 -1.32 -2.22; Pt 0.00 3.27 -1.56; Pt -2.78 -1.30 -2.22; Pt 2.78 -1.30 -2.22"}, "saddle on the terrace": {"energy_over_the_terrace_site_eV": 0.205, "nearest_neighbours_A": "2 Pt at 2.52, 1 Pt at 2.99", "distance_beyond_the_edge's_row_A": -3.44, "height_over_the_edge's_row_A": 2.14, "most_displaced_atom_of_the_slab": "Pt, by 0.14 Å", "adatom's_Bader_charge_e": 0.15, "adatom's_Hirshfeld_moment_muB": 0.0, "change_in_the_work_function_eV": -0.37, "adatom's_rough_share_of_the_motion_along_the_path": 0.94, "atoms_around_the_adatom_A": "Pd 0.00 0.00 0.00; Pt 0.80 -0.86 -2.22; Pt -0.69 1.57 -1.85; Pt -1.98 -0.80 -2.08; Pt 2.12 1.45 -1.71; Pt -0.62 -3.12 -2.55; Pt -3.43 1.48 -1.77; Pt 0.78 3.78 -1.50"}, "site at the brink": {"energy_over_the_terrace_site_eV": -0.123, "nearest_neighbours_A": "1 Pt at 2.56, 2 Pt at 2.57", "distance_beyond_the_edge's_row_A": -0.66, "height_over_the_edge's_row_A": 2.04, "most_displaced_atom_of_the_slab": "Pt, by 0.09 Å", "adatom's_Bader_charge_e": 0.1, "adatom's_Hirshfeld_moment_muB": 0.0, "change_in_the_work_function_eV": -0.37, "atoms_around_the_adatom_A": "Pd 0.00 0.00 0.00; Pt 0.00 -1.31 -2.20; Pt -1.44 1.06 -1.85; Pt 1.44 1.06 -1.85; Pt -2.77 -1.28 -2.16; Pt 2.77 -1.28 -2.16"}, "saddle of the descent by a hop": {"energy_over_the_terrace_site_eV": 0.514, "nearest_neighbours_A": "2 Pt at 2.50", "distance_beyond_the_edge's_row_A": 1.07, "height_over_the_edge's_row_A": 1.75, "most_displaced_atom_of_the_slab": "Pt, by 0.14 Å", "adatom's_Bader_charge_e": 0.12, "adatom's_Hirshfeld_moment_muB": 0.0, "change_in_the_work_function_eV": -0.35, "adatom's_rough_share_of_the_motion_along_the_path": 0.99, "atoms_around_the_adatom_A": "Pd 0.00 0.00 0.00; Pt -1.50 -0.72 -1.86; Pt 1.51 -0.72 -1.86; Pt 0.00 -2.96 -2.20; Pt 0.00 0.77 -3.62; Pt -2.78 -3.03 -2.19; Pt 2.78 -3.03 -2.19; Pt -4.20 -0.74 -1.91; Pt -2.78 0.80 -3.67; Pt 2.78 0.80 -3.67; Pt 4.20 -0.74 -1.91"}, "saddle of the descent by exchange": {"energy_over_the_terrace_site_eV": 0.759, "nearest_neighbours_A": "1 Pt at 2.46, 1 Pt at 2.58, 1 Pt at 2.59", "distance_beyond_the_edge's_row_A": -0.71, "height_over_the_edge's_row_A": 1.57, "most_displaced_atom_of_the_slab": "Pt, by 1.12 Å, with its neighbours 1 Pd at 2.46, 2 Pt at 2.55, 1 Pt at 2.90, 1 Pt at 2.91 Å", "adatom's_Bader_charge_e": 0.11, "adatom's_Hirshfeld_moment_muB": 0.0, "change_in_the_work_function_eV": -0.2, "adatom's_rough_share_of_the_motion_along_the_path": 0.34, "atoms_around_the_adatom_A": "Pd 0.00 0.00 0.00; Pt -0.03 2.08 -1.32; Pt 1.38 -1.33 -1.72; Pt -1.41 -1.33 -1.72; Pt 2.68 1.01 -1.38; Pt -2.72 1.01 -1.39; Pt -0.02 0.12 -3.67; Pt -0.02 -3.61 -2.10"}, "site at the step's foot": {"energy_over_the_terrace_site_eV": -0.716, "nearest_neighbours_A": "1 Pt at 2.57, 2 Pt at 2.70, 2 Pt at 2.72", "distance_beyond_the_edge's_row_A": 2.4, "height_over_the_edge's_row_A": 0.01, "most_displaced_atom_of_the_slab": "Pt, by 0.26 Å", "adatom's_Bader_charge_e": 0.11, "adatom's_Hirshfeld_moment_muB": 0.0, "change_in_the_work_function_eV": -0.09, "atoms_around_the_adatom_A": "Pd 0.00 0.00 0.00; Pt 0.00 -0.91 -2.41; Pt 1.39 -2.28 -0.40; Pt -1.39 -2.28 -0.40; Pt 1.40 1.49 -1.79; Pt -1.40 1.49 -1.79; Pt 2.79 -0.81 -2.20; Pt -2.79 -0.81 -2.20; Pt 0.00 3.78 -1.45"}, "saddle along the step's foot": {"energy_over_the_terrace_site_eV": -0.201, "nearest_neighbours_A": "1 Pt at 2.52, 1 Pt at 2.54, 2 Pt at 2.79", "distance_beyond_the_edge's_row_A": 2.42, "height_over_the_edge's_row_A": 0.11, "most_displaced_atom_of_the_slab": "Pt, by 0.15 Å", "adatom's_Bader_charge_e": 0.14, "adatom's_Hirshfeld_moment_muB": 0.0, "change_in_the_work_function_eV": -0.16, "adatom's_rough_share_of_the_motion_along_the_path": 0.9, "atoms_around_the_adatom_A": "Pd 0.00 0.00 0.00; Pt 0.00 -2.48 -0.44; Pt 0.00 1.55 -2.02; Pt 1.39 -0.83 -2.27; Pt -1.39 -0.83 -2.27; Pt 2.76 -2.38 -0.50; Pt -2.77 -2.38 -0.50; Pt 2.78 1.48 -1.95; Pt -2.78 1.48 -1.95"}}, "clean_surface": {"work_function_eV": {"PBEsol": 5.6, "r²SCAN+rVV10": 5.59, "RPBE": 5.34}, "largest_Hirshfeld_moment_of_an_atom_muB": {"PBEsol": 0.0, "r²SCAN+rVV10": 0.35, "RPBE": 0.0}}, "free_atom": {"moment_muB": {"PBEsol": 0.0, "r²SCAN+rVV10": 0.0, "RPBE": 0.0}}, "notes_on_the_results": {"doubts": ["For the terrace site, site at the brink, saddle of the descent by exchange, site at the step's foot, saddle along the step's foot and clean slab, the program warned in RPBE that it couldn't rule out a lower magnetic state.", "The clean slab is magnetic in r²SCAN+rVV10 (up to 0.35 μB on an atom), but not in PBEsol and RPBE. That magnetism may be an error of the functional, which its values then carry."]}, "run_times": ["r²SCAN+rVV10 relaxation of a bulk metal in the DFT code (1 atoms): 10 s on 8 vCPUs (AMD EPYC).", "r²SCAN+rVV10 relaxation of a clean slab (96 atoms): 3,255 s on 16 vCPUs (AMD EPYC).", "PBEsol relaxation of a bulk metal in the DFT code (1 atoms): 7 s on 8 vCPUs (AMD EPYC).", "PBEsol relaxation of a clean slab, 2 runs (96 atoms): 137 to 415 s each on 16 vCPUs (AMD EPYC).", "search for sites and paths on the learned potential PET-MAD-S v1.6.0 (97 atoms): 327 s on 8 vCPUs (AMD EPYC).", "PBEsol single points that steer the search in the DFT code, 7 runs (97 atoms): 13 to 19 s each on one H100.", "search for sites and paths on the learned potential PET-MAD-S v1.6.0, corrected to the DFT points so far, 2 runs (97 atoms): 660 to 680 s each on 8 vCPUs (AMD EPYC).", "PBEsol points that settle a minimum, and its search for lower states, in the DFT code, 3 runs (97 atoms): 35 to 48 s each on one H100.", "PBEsol points that settle a saddle, and its search for lower states, in the DFT code, 4 runs (97 atoms): 35 to 51 s each on one H100.", "PBEsol single point of a clean slab, with the search for lower states, in the DFT code (96 atoms): 382 s on 16 vCPUs (AMD EPYC).", "PBEsol states of a free atom in the DFT code (1 atoms): 14 s on 8 vCPUs (AMD EPYC).", "PBEsol single points for the adatom's vibrations in the DFT code, 6 runs (97 atoms): 23 to 42 s each on one H100.", "r²SCAN+rVV10 single point of a clean slab, with the search for lower states, in the DFT code (96 atoms): 2,962 s on 16 vCPUs (AMD EPYC).", "r²SCAN+rVV10 states of a free atom in the DFT code (1 atoms): 141 s on 8 vCPUs (AMD EPYC).", "r²SCAN+rVV10 points that settle a minimum, and its search for lower states, in the DFT code, 3 runs (97 atoms): 68 to 72 s each on one H100.", "r²SCAN+rVV10 points that settle a saddle, and its search for lower states, in the DFT code, 4 runs (97 atoms): 72 to 95 s each on one H100.", "RPBE relaxation of a bulk metal in the DFT code (1 atoms): 8 s on 8 vCPUs (AMD EPYC).", "RPBE relaxation of a clean slab, 2 runs (96 atoms): 187 to 917 s each on 16 vCPUs (AMD EPYC).", "RPBE single point of a clean slab, with the search for lower states, in the DFT code (96 atoms): 1,098 s on 16 vCPUs (AMD EPYC).", "RPBE states of a free atom in the DFT code (1 atoms): 18 s on 8 vCPUs (AMD EPYC).", "RPBE points that settle a minimum, and its search for lower states, in the DFT code, 3 runs (97 atoms): 55 to 64 s each on one H100.", "RPBE points that settle a saddle, and its search for lower states, in the DFT code, 4 runs (97 atoms): 39 to 80 s each on one H100."]}